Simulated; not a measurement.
{"material": "amorphous C₄₂N₂₈Si₂₅H₅ at 2.903 g/cm³", "family": "covalent amorphous films", "design": {"base": "C", "second": "H", "second_percent": 5, "third": "Si", "third_percent": 25, "fourth": "N", "fourth_percent": 28, "packing": 95}, "nominal_atomic_percent": {"C": 42.0, "H": 5.0, "N": 28.0, "Si": 25.0}, "method": "One cell of this glass, which learned potentials quenched from the melt and DFT then relaxed. One cell's values scatter about the glass's. Springs hindered gas molecules from forming while it was hot, and where there is Si they also hinder any O from bonding to C or H. The density is an input. So fast a quench leaves far more dangling bonds than a real film has, and the composition may really crystallise or unmix. VASP then calculated the cells in r²SCAN+rVV10 at one k-point, without spin. A cell counts as relaxed if no force is over 0.15 eV/Å. A learned potential proposes how the ions follow a strain or a field, and directions in which it slides are pinned. That can leave one cell's modulus a fifth too high. The moduli are Voigt's averages, an upper bound. Neighbours are counted within 0.4 Å of the sum of their covalent radii but not across four-membered rings, and their means are over the atoms other than hydrogen. The mean bond length averages each kind of bond's median, and leaves out bonds to hydrogen. The formation energy is from the elements' crystals and molecules, whose runs had their own cutoff and k-meshes, with no correction. The electrons' responses are plain r²SCAN's. The spectrum is of independent electrons on a finer mesh, with the empty bands raised by HSE06's shift. The index is at 633 nm, from ε∞ in a finite field, with that spectrum's dispersion. A defect's absorption can pull a cell's index below √ε∞.", "check_against_measurements": {"summary": "Against measurements on deposited films, at their measured densities, this method's mean error, and its root-mean-square error in a change, were: Young's modulus 15% high and 31% (9 cases, and 4 with no value); index 31% high and 76% (10 cases, and 7 with no value); dielectric constant κ 4% low and 23% (13 cases, and 1 with no value). Over amorphous materials of all sorts, they were 1% high and 2% for 50 bond lengths, and 1% high and 13% for 53 coordination numbers. The index did no better than predicting no change. No formation energy or thermal conductivity was compared.", "properties": {"Young's modulus": {"bar": "missed, with an error in a change of 31%, against a bar of 22% and 143% for predicting no change", "least_change_taken_as_resolved": "37%"}, "dielectric constant κ": {"bar": "missed, with an error in a change of 23%, against a bar of 15% and 40% for predicting no change", "least_change_taken_as_resolved": "27%"}, "mean bond length": {"bar": "missed, with an error in a change of 2.7% among films, against a bar of 2% and 22% for predicting no change", "least_change_taken_as_resolved": "4%"}, "mean coordination number": {"bar": "missed, with an error in a change of 13% (15% among films), against a bar of 10% and 69% for predicting no change", "least_change_taken_as_resolved": "17%"}}, "failed": {"refractive index": "an error in a change of 76%, against a bar of 3.5% and 18% for predicting no change"}}, "caution": "Some of these results are doubtful; see the notes after them.", "atoms_in_the_cell": {"C": 43, "H": 5, "N": 29, "Si": 26}, "density_g_per_cm3": 2.903, "youngs_modulus_gpa": 290.237, "mean_coordination": 3.398, "mean_bond_length_angstrom": 1.655, "formation_energy_ev_per_atom": -0.177, "pressure_gpa": 4.42, "bulk_modulus_gpa": 206.507, "shear_modulus_gpa": 114.65, "hse06_gap_between_levels_at_gamma_ev": 0.449, "failures": ["It gave no response to a field. Its gap in r²SCAN is under 0.25 eV, which is too narrow for a finite field."], "structure_from_the_learned_potential": {"cubic_cell_side_angstrom": 9.825, "positions_angstrom": {"C": [[9.069, 4.924, 0.464], [3.879, 6.297, 9.377], [8.637, 8.899, 3.718], [5.143, 5.431, 7.225], [6.324, 6.572, 5.227], [9.133, 7.064, 2.051], [6.127, 2.694, 2.714], [6.355, 6.089, 0.948], [0.03, 7.097, 9.435], [4.935, 9.764, 6.572], [9.559, 6.79, 4.477], [5.015, 5.796, 8.618], [8.926, 5.88, 9.349], [5.625, 0.328, 5.405], [3.598, 3.733, 6.183], [4.265, 2.725, 1.033], [7.595, 5.733, 7.229], [6.26, 5.625, 9.373], [0.171, 7.554, 0.943], [7.06, 5.176, 1.746], [6.086, 7.93, 5.712], [6.353, 5.715, 6.505], [7.075, 4.291, 9.298], [6.573, 6.379, 3.869], [7.616, 5.567, 8.666], [6.465, 1.544, 3.67], [6.741, 2.47, 5.95], [0.141, 6.303, 3.131], [5.739, 4.034, 3.333], [3.696, 3.388, 0.106], [6.071, 1.629, 5.06], [6.905, 5.051, 3.239], [4.955, 2.066, 1.926], [5.804, 8.638, 3.398], [8.854, 5.75, 6.701], [9.409, 8.251, 4.632], [6.078, 8.979, 4.765], [9.06, 5.822, 5.29], [8.142, 8.135, 2.563], [6.645, 7.573, 2.851], [5.481, 8.402, 6.862], [7.778, 4.211, 0.842], [6.115, 7.336, 1.454]], "H": [[8.467, 6.3, 1.657], [4.885, 4.458, 2.801], [7.974, 8.822, 1.726], [5.205, 7.815, 7.717], [5.425, 3.904, 4.372]], "N": [[7.306, 8.981, 8.778], [1.642, 6.364, 6.825], [8.814, 2.005, 2.744], [7.097, 1.548, 0.213], [2.688, 8.641, 7.789], [9.814, 0.171, 0.076], [2.435, 5.22, 4.296], [0.724, 2.681, 0.957], [9.744, 4.717, 3.081], [9.135, 1.056, 5.469], [4.031, 4.995, 6.38], [1.128, 0.248, 2.589], [3.803, 2.705, 7.108], [4.657, 0.658, 9.044], [1.984, 1.415, 8.665], [6.472, 2.227, 7.291], [3.391, 7.681, 5.163], [7.857, 3.261, 5.577], [1.961, 5.16, 1.428], [3.294, 7.219, 2.431], [2.672, 8.975, 0.535], [1.806, 2.376, 3.724], [3.677, 0.058, 3.546], [0.803, 3.589, 6.083], [9.094, 2.38, 8.129], [0.024, 8.79, 7.384], [5.409, 8.408, 0.837], [1.73, 4.294, 8.517], [1.863, 0.102, 5.494]], "Si": [[0.419, 1.728, 9.326], [0.207, 9.464, 5.846], [2.865, 6.173, 5.651], [2.783, 4.986, 9.781], [8.918, 8.945, 8.818], [2.736, 2.908, 8.467], [2.176, 0.68, 3.903], [3.013, 0.039, 8.971], [1.079, 9.158, 1.151], [2.069, 3.631, 4.877], [4.944, 1.458, 7.552], [8.229, 0.911, 3.951], [3.168, 9.05, 6.214], [6.177, 9.772, 9.685], [3.801, 7.663, 0.779], [7.573, 2.498, 1.59], [0.521, 4.306, 1.482], [0.657, 1.881, 2.458], [1.24, 7.662, 7.886], [3.993, 8.191, 3.638], [0.704, 4.959, 7.239], [5.167, 0.516, 2.854], [7.418, 2.576, 8.674], [2.055, 6.077, 2.841], [9.282, 2.52, 6.358], [8.419, 4.445, 4.25]]}}, "structure_relaxed_by_dft": {"cubic_cell_side_angstrom": 9.825, "positions_angstrom": {"C": [[9.049, 4.918, 0.435], [3.876, 6.267, 9.381], [8.646, 8.915, 3.721], [5.135, 5.406, 7.221], [6.303, 6.561, 5.221], [9.119, 7.085, 2.051], [6.121, 2.69, 2.708], [6.377, 6.086, 0.94], [0.012, 7.111, 9.447], [4.952, 9.736, 6.599], [9.565, 6.802, 4.47], [5.009, 5.788, 8.605], [8.92, 5.894, 9.33], [5.636, 0.311, 5.419], [3.624, 3.696, 6.145], [4.271, 2.715, 1.03], [7.594, 5.719, 7.206], [6.275, 5.654, 9.345], [0.167, 7.567, 0.951], [7.027, 5.126, 1.73], [6.063, 7.908, 5.724], [6.349, 5.693, 6.491], [7.07, 4.312, 9.265], [6.565, 6.372, 3.865], [7.616, 5.593, 8.641], [6.465, 1.543, 3.679], [6.738, 2.454, 5.942], [0.132, 6.307, 3.123], [5.726, 4.024, 3.348], [3.721, 3.41, 0.106], [6.04, 1.634, 5.063], [6.878, 5.034, 3.233], [4.919, 2.066, 1.96], [5.802, 8.635, 3.396], [8.854, 5.754, 6.679], [9.428, 8.257, 4.624], [6.094, 8.979, 4.782], [9.07, 5.833, 5.276], [8.126, 8.154, 2.572], [6.664, 7.579, 2.855], [5.492, 8.371, 6.888], [7.761, 4.197, 0.803], [6.135, 7.33, 1.452]], "H": [[8.465, 6.341, 1.642], [4.857, 4.443, 2.83], [7.949, 8.85, 1.732], [5.216, 7.817, 7.763], [5.432, 3.871, 4.392]], "N": [[7.319, 9.02, 8.759], [1.66, 6.357, 6.852], [8.803, 2.004, 2.755], [7.075, 1.542, 0.219], [2.706, 8.647, 7.795], [0.02, 0.176, 0.064], [2.417, 5.22, 4.306], [0.713, 2.694, 0.968], [9.727, 4.752, 3.065], [9.125, 1.061, 5.49], [4.024, 4.976, 6.37], [1.139, 0.264, 2.582], [3.827, 2.686, 7.075], [4.661, 0.669, 9.053], [2.016, 1.433, 8.683], [6.495, 2.212, 7.295], [3.382, 7.681, 5.161], [7.854, 3.28, 5.578], [1.928, 5.188, 1.428], [3.278, 7.216, 2.437], [2.694, 8.966, 0.542], [1.794, 2.372, 3.73], [3.665, 0.046, 3.558], [0.8, 3.583, 6.082], [9.107, 2.377, 8.139], [0.034, 8.791, 7.382], [5.43, 8.403, 0.815], [1.732, 4.272, 8.517], [1.863, 0.103, 5.501]], "Si": [[0.443, 1.751, 9.332], [0.206, 9.471, 5.846], [2.874, 6.168, 5.659], [2.745, 4.969, 9.797], [8.93, 8.975, 8.807], [2.794, 2.916, 8.459], [2.177, 0.682, 3.91], [3.029, 0.042, 8.978], [1.107, 9.166, 1.155], [2.058, 3.627, 4.872], [4.976, 1.445, 7.549], [8.216, 0.907, 3.972], [3.187, 9.058, 6.212], [6.174, 9.78, 9.685], [3.823, 7.645, 0.794], [7.565, 2.504, 1.586], [0.487, 4.325, 1.476], [0.641, 1.889, 2.462], [1.254, 7.672, 7.893], [4.0, 8.178, 3.641], [0.702, 4.951, 7.246], [5.158, 0.51, 2.864], [7.425, 2.591, 8.681], [2.042, 6.085, 2.854], [9.268, 2.534, 6.365], [8.404, 4.454, 4.244]]}}, "notes_on_the_results": {"known_limit": "A later test found that the cells of amorphous C₄₂N₂₈Si₂₅H₅ at 2.903 g/cm³ (a packing of 95) have partly unmixed. On average, C is 62% of the atoms in a cell's richer half and 18% in the other, where a random mix would give about 50% and 34%. The means over the cells may therefore depend on their size, and needn't be a uniform film's. "}, "run_times": ["melt and quenches on learned NEPs in LAMMPS, and an anneal on PET-MAD-S 1.6, 6 runs (103 to 106 atoms): 5,315 to 5,625 s each on 4 vCPUs (AMD EPYC).", "r²SCAN+rVV10 relaxation in VASP, 4 runs (103 to 106 atoms): 358 to 1,631 s each on 16 vCPUs (AMD EPYC).", "a step, with no result, 3 runs: 43 to 4,077 s each on 16 vCPUs (AMD EPYC, Intel Xeon).", "r²SCAN+rVV10 elastic constants in VASP, 4 runs (103 to 106 atoms): 560 to 742 s each on 16 vCPUs (AMD EPYC).", "HSE06 levels in VASP, 3 runs (103 to 106 atoms): 135 to 514 s each on 16 vCPUs (AMD EPYC).", "r²SCAN optical spectrum in VASP, 3 runs (103 to 106 atoms): 233 to 347 s each on 16 vCPUs (AMD EPYC)."]}